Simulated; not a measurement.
{"formula": "Ca2Ga1.786Al0.214O5", "space_group": "Ima2", "property": "random alloy", "of": {"alloy": "Ca2(Ga1-xAlx)2O5", "x": 0.107}, "method": {"name": "r²SCAN on a special quasirandom cell of 126 atoms, at 0 K and without the entropy of mixing; the gap is HSE06's without spin–orbit coupling, self-consistent on one k-point, plus what a dense mesh adds in the end members, and with degenerate band edges averaged", "program": "The DFT code, and icet 4.0 for the arrangement", "known_error": "In our tests on crystals other than halides to which it gave 4 to 6 eV, HSE06 missed 14 measured band gaps by 0.4 eV on average, nearly always too narrow, and 28 edges of absorption by as much, either way."}, "notes": ["In our tests two codes' mixing energies differed by up to 1.3 meV per atom, which here would be 0.06 eV in the interaction parameter.", "The cell holds only 3 Al atoms, so it is a rough stand-in for a random alloy, above all for the bowing.", "The distances are means over each shared site's 4 or 6 nearest atoms.", "Al could take 2 kinds of site, and which it prefers wasn't sought.", "The formation energy is relative to fcc Ca, α-Ga, fcc Al and O₂ molecules."], "caution": "Some of these results are doubtful; see the notes after them.", "values": {"band_gap_eV": 4.19, "band_gap_with_spin_orbit_eV": 4.19, "gap_type": null, "valence_top_at": "Γ", "conduction_bottom_at": "Γ", "bowing_at_this_x_eV": -0.33, "end_members_gaps_in_this_structure_eV": {"Ca2Ga2O5": 4.02, "Ca2Al2O5": 5.3}, "mixing_energy_meV_per_atom": 0.2, "interaction_parameter_eV_per_shared_site": 0.011, "formation_energy_eV_per_atom": -2.705, "density_g_per_cm3": 4.47, "volume_Å3_per_atom": 11.98, "volume_above_vegards_law_percent": -0.1, "mean_nearest_neighbour_distances_Å": {"Ga–O": 1.94, "Al–O": 1.9}}, "structure": {"cell": {"a": 14.575, "b": 5.547, "c": 5.334}, "sites": [["Ca", "8c", 0.107, 0.0272, 0], [{"Ga": 0.893, "Al": 0.107}, "4a", 0, 0, 0.4891], [{"Ga": 0.893, "Al": 0.107}, "4b", 0.25, 0.5708, 0.0367], ["O", "4b", 0.25, 0.6239, 0.3863], ["O", "8c", 0.0136, 0.746, 0.2407], ["O", "8c", 0.1409, 0.0681, 0.4607]], "relaxed_in": "r²SCAN", "starting_structure": "one between the relaxed Ca2Ga2O5 and Ca2Al2O5, both begun in the structure of Ca2Ga2O5, which is a calculated one from the Materials Project"}, "ground_state": {"method": "r²SCAN", "program": "dft", "energy_above_hull_meV_per_atom": 9}, "notes_on_the_results": {"notes": ["The direct and indirect gaps are too close to tell which is the smaller.", "Among measured and predicted phases the hull is of Ca3Ga4O9 (Cmm2), Ca2GaAlO5 (Ima2) and CaO (Fm-3m), and lies 9 meV per atom below the end members in this structure, from which the mixing energy is taken.", "The structure is the supercell's average, in Ca2Ga2O5's symmetry, and the atoms lie up to 0.11 Å from its sites. A learned potential took the relaxation's first steps, and DFT finished it."]}, "run_times": {"this_property": ["r²SCAN single point, 2 runs (18 atoms): 25 s (48 k-points, spin-polarised) and 25 s (200 k-points) on 4 vCPUs (AMD EPYC).", "r²SCAN relaxation (18 atoms, 48 k-points, 5 steps): 21 s on 4 vCPUs (AMD EPYC).", "r²SCAN single point with band energies (18 atoms, 48 k-points, bands at 62 k-points): 15 s on 16 vCPUs (AMD EPYC).", "r²SCAN single point with band energies (18 atoms, 48 k-points, bands at 4 k-points): 12 s on 4 vCPUs (AMD EPYC).", "The learned potential PET-MAD, first guess at the structure, which DFT may not use (18 atoms): 16 s on 4 vCPUs (Intel Xeon).", "r²SCAN single point, 4 runs (18 atoms): from 23 s (56 k-points) to 28 s (72 k-points, spin-polarised) on 4 vCPUs (Intel Xeon), summing to 1.8 min.", "r²SCAN relaxation, 2 runs (4 steps): 10 s (18 atoms, 72 k-points) and 1.9 min (126 atoms, 2×2×2 k-mesh) on 16 vCPUs (Intel Xeon).", "r²SCAN single point with band energies, 2 runs: 16 s (18 atoms, 72 k-points, bands at 78 k-points) and 23 s (126 atoms, 1 k-point, bands at 2 k-points) on 16 vCPUs (Intel Xeon).", "r²SCAN single point with band energies, 3 runs (18 atoms): from 10 s (7 k-points, bands at 2 k-points) to 21 s (72 k-points, bands at 15 k-points) on 4 vCPUs (Intel Xeon), summing to 41 s.", "The learned potential PET-MAD, relaxations of the shaken end members, with the choice of their supercell (126 atoms): 68 s on 4 vCPUs (AMD EPYC).", "HSE06 single point with band energies, 4 runs (18 atoms, bands at 2 k-points): from 17 s (32 k-points) to 32 s (7 k-points) on 16 vCPUs (Intel Xeon), summing to 1.8 min.", "icet and the learned potential PET-MAD, search for a special quasirandom structure, and its relaxation to start DFT from (126 atoms): 61 s on 4 vCPUs (Intel Xeon).", "r²SCAN+SOC single point with band energies, 2 runs (18 atoms, 7 k-points, bands at 2 k-points): 25 to 30 s each on 4 vCPUs (Intel Xeon).", "HSE06 single point with unfolded bands (126 atoms, 1 k-point, bands at 2 k-points): 27 min on 16 vCPUs (Intel Xeon).", "Together these used 9.0 vCPU-hours.", "Its runs, timed or not, include those on its pure end members."]}}